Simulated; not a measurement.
{"property": "XPS core-level shifts at a defect", "host": "wurtzite GaN", "formula": "GaN", "space_group": "P6_3mc", "defect": "an interstitial Pt", "symbol": "Pt_i(0)", "charge": 0, "series": ["Core-level shifts of the host's atoms around an interstitial guest in wurtzite GaN"], "method": "Every value is calculated by DFT, and not measured, in the plane-wave PAW program VASP 6.6.1. The cell has 156 sites, on a lattice from r²SCAN in our DFT code, with one mean-value k-point, a cutoff of 410 eV, a finer grid for the density than usual and the PAW files Ga_d_GW, N and Pt. The start is the lowest state of this charge in an earlier search of many sites, shapes and spins, in r²SCAN and HSE06. Its relaxation is in the meta-GGA r²SCAN, as a closed shell. That state's bonds, charges and core levels are used to choose at most three atoms, within 5.5 Å of the defect. On that structure, r²SCAN, the screened hybrid HSE06 and the GGA PBEsol give each one's binding energy as the difference of two total energies (ΔSCF), without and with a whole core hole. Its electron leaves the cell, the valence electrons relax, and the atoms and the other core electrons are held. The hole has no spin, and there is no spin–orbit coupling. Such an energy holds a constant of the PAW file, so only its shift is given, from a reference in the same supercell. Our own code aligns each cell with the perfect one by its far atoms' core levels, and takes out the potential of a charged defect's images, as Kumagai and Oba's point charges (Phys. Rev. B 89, 195205) in the crystal's calculated static permittivity. Bader charges are from critic2, with the smooth valence density summed in the whole density's basins, so they can differ from all-electron ones. The warm-ups start from neutral atoms' density, which in a charged cell draws a harmless warning from VASP's mixer (BRMIX).", "definitions": "A positive shift is to a higher binding energy. It's that between two peaks of one sample, with one Fermi level, in the limit of few defects. A defect that moves the Fermi level also moves all the peaks together, which isn't counted. A charged defect's own potential is counted, with no screening by free carriers or by a nearby defect of the other sign. The initial-state part is from the Kohn–Sham core level in the ground state, and the screening part is the rest, which is negative where the electrons screen the hole better than at the reference. The final state is the one that an SCF with a closed shell reached, and there are no satellites, widths or intensities. Few atoms lie beside a dilute defect, so a shift doesn't show that its peak could be seen. A small v is a vacancy.", "lab_check": "This method missed its lab check, whose mark was a mean miss of 25%. On 36 shifts of a host's atom with one or two known bonds changed, r²SCAN's mean miss was 0.63 eV, or 56% of the measured shifts' mean size (59% in HSE06 and 52% in PBEsol). Of the 34 that were measured at 0.3 eV or more, it gave 33 the right sign and 1 almost no shift, but it gave the smaller shift of Si–H in silicon the wrong sign. All are lines of O, C, Si, Ge or As, so no metal's line was checked, and none was measured at a lone defect in a bulk crystal. They are of the same bond at a surface, at an interface or in a film, where its strain, screening and charge differ. Our shift was too large in 13 of the 14 where our defect was charged (mostly O–H), and too small in 15 of the 22 where it was neutral. On 6 shifts between two forms of a guest, mostly in heavily doped or implanted samples, r²SCAN's mean miss was 2.55 eV (89%), with every sign right. Most of that miss is from two shifts in SiO₂ between forms of opposite charge, which it made about 2.5 times too large.", "known_error": "In our tests in r²SCAN, a cell about twice as large moved 35 shifts at 16 charged defects by a mean 0.02 eV (1.5% of their mean size) and at most 0.08, and 12 shifts at 6 neutral ones by a mean 0.04 eV (6%) and at most 0.15, at a deep defect in silicon. A cutoff of 600 eV with harder PAW files for the light elements moved 20 shifts by a mean 0.01 eV (0.7%). Like atoms' core levels in the perfect cells differ by up to 0.04 eV, and mostly by under 0.01, so a shift of under 0.1 eV means little. Searching 47 defects again, with three times the random moves, found a state that was over 0.1 eV lower at 5 of their 154 stable charges (3%), all in oxides.", "notes": ["Pt's own line isn't given, as this defect is the reference for Pt's other forms in this crystal."], "lines": [{"line": "Ga 2p", "atom": "Ga4", "which": "the Ga whose bonds the defect changes most, or one of several such, which is on or near a site of its own, 2.2 Å from the nearest part of the defect", "neighbours_in_r²SCAN": "2 N at 1.84 to 1.86 Å and 1 Pt at 2.20 Å", "Bader_charge_in_r²SCAN_e": 1.34, "against": "the line of Ga in the perfect crystal", "note": "With the hole the far atoms feel only part of the charge that they do of a hole in the perfect crystal (70% in PBEsol). So some charge may have fallen towards that hole, or another final state may lie close by, and this shift is less sure.", "shift_eV": {"r²SCAN": 0.53, "HSE06": 0.57, "PBEsol": 0.5}, "agreement_between_methods": "The three methods agree on the sign. They span 0.07 eV, or 13% of their mean size.", "parts_in_r²SCAN_eV": {"initial_state": 0.91, "screening": -0.38}, "alignment_and_images_included_in_r²SCAN_eV": 0.13, "reference_sites_in_r²SCAN": [{"neighbours": "4 N at 1.95 Å", "Bader_charge_e": 1.61}]}, {"line": "N 1s", "atom": "N2", "which": "the N whose bonds the defect changes most, or one of several such, which is on or near a site of its own, 2.0 Å from the nearest part of the defect", "neighbours_in_r²SCAN": "3 Ga at 1.87 to 1.96 Å and 1 Pt at 2.05 Å", "Bader_charge_in_r²SCAN_e": -1.46, "against": "the line of N in the perfect crystal", "shift_eV": {"r²SCAN": -0.64, "HSE06": -0.63, "PBEsol": -0.58}, "agreement_between_methods": "The three methods agree on the sign. They span 0.06 eV, or 10% of their mean size.", "parts_in_r²SCAN_eV": {"initial_state": -0.44, "screening": -0.2}, "alignment_and_images_included_in_r²SCAN_eV": 0.13, "reference_sites_in_r²SCAN": [{"neighbours": "4 Ga at 1.95 Å", "Bader_charge_e": -1.61}]}, {"line": "N 1s", "atom": "N12", "which": "of the N at and around the defect, the one with the largest positive initial-state shift, which is on or near a site of its own, 3.2 Å from the nearest part of the defect", "neighbours_in_r²SCAN": "4 Ga at 1.86 to 1.97 Å", "Bader_charge_in_r²SCAN_e": -1.58, "against": "the line of N in the perfect crystal", "shift_eV": {"r²SCAN": 0.2, "HSE06": 0.21, "PBEsol": 0.19}, "agreement_between_methods": "The three methods agree on the sign. They span 0.02 eV, or 10% of their mean size.", "parts_in_r²SCAN_eV": {"initial_state": 0.32, "screening": -0.12}, "alignment_and_images_included_in_r²SCAN_eV": 0.13, "reference_sites_in_r²SCAN": [{"neighbours": "4 Ga at 1.95 Å", "Bader_charge_e": -1.61}]}], "structure_in_r²SCAN": {"shape": "One Pt lies between the sites, with 3 N at 2.05 to 2.51 Å and 5 Ga at 2.20 to 2.60 Å. Of the host's other atoms, these have drawn apart: Ga–N from 1.95 to 2.97 Å and Ga–N from 1.95 to 2.94 Å.", "largest_force_eV_per_Å": 0.02, "triplet_above_the_closed_shell_at_this_structure_and_k_point_eV": 2.55, "nearest_and_most_shifted_atoms": {"columns": "atom, x, y and z (Å from the defect's middle), Bader charge (e), and initial-state shift (eV; Ga 2p and N 1s) from its own site in the perfect crystal, or for one of the defect's own atoms from its reference", "rows": ["Pt1 0.000 0.000 0.000 -0.28 –", "N2 0.916 -1.830 -0.095 -1.46 -0.44", "N3 -1.135 1.707 -0.087 -1.46 -0.42", "Ga4 -1.666 -0.946 1.075 +1.34 +0.91", "Ga5 0.548 2.275 0.757 +1.60 -0.03", "Ga6 2.249 -0.664 0.752 +1.60 -0.03", "N7 2.170 1.252 0.035 -1.58 -0.02", "Ga8 0.516 -1.602 -1.982 +1.62 -0.14", "Ga9 -1.132 1.256 -1.976 +1.62 -0.14", "N10 -1.147 -0.655 -2.576 -1.57 -0.03", "Ga11 2.079 1.203 -1.918 +1.61 -0.07", "N12 -1.247 -0.713 2.875 -1.58 +0.32", "N13 0.501 2.136 -2.577 -1.61 -0.14", "N14 2.097 -0.631 -2.583 -1.61 -0.14", "N15 -2.986 -1.708 0.051 -1.58 +0.27", "N16 2.073 -0.652 2.686 -1.60 +0.12", "Ga17 0.471 -1.578 3.301 +1.63 +0.21", "Ga18 -4.469 -0.649 0.717 +1.61 +0.21", "Ga19 -2.849 -1.638 3.454 +1.60 +0.24"]}, "primitive_cell_Å": ["3.1839 0.0000 0.0000", "-1.5920 2.7574 0.0000", "0.0000 0.0000 5.1846"], "supercell_matrix": [[3, -1, 1], [-2, -3, 2], [1, -2, -2]], "nearest_image_Å": 12.6}, "run_times": ["r²SCAN relaxation in VASP, with core levels and a triplet's single point (157 atoms): 1,364 s on 16 vCPUs (AMD EPYC).", "r²SCAN relaxation of the perfect cell in VASP, with core levels (156 atoms): 701 s on 16 vCPUs (AMD EPYC).", "r²SCAN single point in VASP, and its Bader charges in critic2, 2 runs (156 to 157 atoms): 552 to 605 s each on 16 vCPUs (AMD EPYC, Intel Xeon).", "r²SCAN single points without a core hole and with each, in VASP, from a semilocal warm-up, 3 runs (156 to 157 atoms): 970 to 2,488 s each on 16 vCPUs (AMD EPYC, Intel Xeon).", "HSE06 single point without a core hole, in VASP, from a semilocal warm-up, 2 runs (156 to 157 atoms): 2,563 to 3,015 s each on 16 vCPUs (AMD EPYC).", "HSE06 single point with a core hole, in VASP, from a semilocal warm-up, 5 runs (156 to 157 atoms): 1,786 to 2,864 s each on 16 vCPUs (AMD EPYC, Intel Xeon).", "PBEsol single points without a core hole and with each, in VASP, from a semilocal warm-up, 3 runs (156 to 157 atoms): 486 to 1,599 s each on 16 vCPUs (AMD EPYC).", "PBEsol single point without a core hole, in VASP, from a semilocal warm-up (156 atoms): 181 s on 16 vCPUs (Intel Xeon)."]}